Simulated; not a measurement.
{"formula": "Cr2Se3", "space_group": "R-3c", "property": "Bader charges", "method": {"name": "r²SCAN, with Bader's analysis of the density", "program": "our DFT code", "known_error": "In our tests on over 100 crystals, our DFT code's and VASP's mean charges of an element differed by 0.01 e in the median, and by about 0.3 e at most, in perchlorates, where our DFT code's match a calculation with all the electrons."}, "notes": ["A Bader charge is not an oxidation state: in a salt it's usually smaller, and in an alloy it also counts how the atoms share the space.", "Our own script averages the atoms' charges, and gives any maximum of the density on a bond between two like atoms of a non-metal or metalloid to those atoms.", "The remaining notes are on the crystal's structure and ground state.", "r²SCAN can choose the wrong magnetic order, or give one to a crystal that really has none."], "caution": "The crystal's structure or ground state is in some doubt; see the notes after the results.", "structure": {"cell": {"a": 6.369, "c": 17.116}, "sites": [["Cr", "12c", 0, 0, 0.1542], ["Se", "18e", 0.3078, 0, 0.25]], "relaxed_in": "r²SCAN", "starting_structure": "a calculated one from the Alexandria database"}, "values": {"mean_charges_e": {"Cr": 1.26, "Se": -0.84}, "mean_basin_volumes_Å3": {"Cr": 10.8, "Se": 26.2}}, "ground_state": {"method": "r²SCAN", "program": "our DFT code", "energy_above_hull_meV_per_atom": 17, "magnetic_order": "ferromagnetic"}, "notes_on_the_results": {"notes": ["The remaining notes are on the crystal's structure and ground state.", "The crystal lies 17 meV per atom above another structure of this formula, a measured one (COD 1527062) in space group R-3.", "Calculated moments can open a gap as narrow as this crystal's in one that is really a metal, as r²SCAN's do in TaSe₂, though a real gap may also be wider."]}, "run_times": {"this_property": ["Our DFT code, r²SCAN single point with Bader charges (10 atoms, 6×6×6 k-mesh, spin-polarised): 48 s on 4 vCPUs (AMD EPYC)."]}}